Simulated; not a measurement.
{"formula": "AgHg2InS4", "space_group": "I-42m", "property": "Seebeck coefficient against doping and temperature", "of": {"carriers": "electrons"}, "method": {"name": "Boltzmann equation at a constant relaxation time, on HSE06's bands with spin–orbit coupling, as our own script fitted them to its levels and r²SCAN's", "program": "The DFT code and BoltzTraP2 26.3.1", "known_error": "In our tests on 16 doped crystals with gaps under 1 eV in r²SCAN, it missed 66 measured coefficients by 20 μV/K in the median, and nine in ten by under 70."}, "notes": ["BoltzTraP2 interpolated the bands from 147 k-points that symmetry leaves distinct, and misses further points near the edges by about 4 meV.", "Each mass is that of one parabolic band with as many electrons and the same conductivity or Seebeck coefficient. Those are of the electrons alone, and count the undoped crystal's own among them.", "The values without an axis are for grains of all orientations side by side.", "While one sign of carrier conducts, the coefficient depends on how the relaxation time changes with energy, and not on its length. The second set of values has scattering in proportion to the density of states, which in doped crystals missed measurements by more, nearly always falling short, and sometimes had the wrong sign.", "The highest power factor is sought among the dopings of 10¹⁷ to 10²¹ per cm³ that give the coefficient the carriers' own sign, and leave the Fermi level within 0.5 eV of the gap.", "Doping only moves the Fermi level in the static crystal's bands, which is crude at 10²¹ per cm³. Phonon drag and polarons are left out, and whether the crystal can be so doped or so heated isn't calculated.", "The remaining notes are on the crystal's structure and ground state.", "r²SCAN+rVV10 puts Cu's and Ag's filled d levels too high, so such a compound's gap is typically 0.6 to 1.1 eV too narrow, and can close."], "caution": "Some of these results are doubtful; see the notes after them.", "values": {"net_doping_per_cm3": [1e+18, 1e+19, 1e+20, 1e+21], "seebeck_coefficient_microvolt_per_K": {"300 K": [-215, -73, -22, null], "600 K": [-306, -135, -44, null], "900 K": [-362, -183, -66, null]}, "seebeck_coefficient_with_scattering_by_density_of_states_microvolt_per_K": {"300 K": [-164, -37, -3, null], "600 K": [-246, -81, -8, null], "900 K": [-298, -119, -15, null]}, "seebeck_coefficient_by_axis_microvolt_per_K": {"a": {"300 K": [-215, -73, -22, null], "600 K": [-307, -135, -44, null], "900 K": [-362, -183, -66, null]}, "c": {"300 K": [-215, -73, -22, null], "600 K": [-306, -135, -44, null], "900 K": [-362, -183, -66, null]}}, "conductivity_over_relaxation_time_1e18_per_ohm_m_s": {"300 K": [0.24, 2.0, 13, null], "600 K": [0.21, 1.9, 13, null], "900 K": [0.19, 1.8, 12, null]}, "conductivity_over_relaxation_time_by_axis_1e18_per_ohm_m_s": {"a": {"300 K": [0.23, 2.0, 13, null], "600 K": [0.21, 1.9, 13, null], "900 K": [0.19, 1.8, 12, null]}, "c": {"300 K": [0.24, 2.1, 13, null], "600 K": [0.22, 1.9, 13, null], "900 K": [0.2, 1.8, 12, null]}}, "undoped_seebeck_coefficient_microvolt_per_K": {"600 K": -561, "900 K": -361}, "undoped_seebeck_coefficient_with_scattering_by_density_of_states_microvolt_per_K": {"600 K": -743, "900 K": -483}, "undoped_seebeck_coefficient_by_axis_microvolt_per_K": {"a": {"600 K": -565, "900 K": -363}, "c": {"600 K": -552, "900 K": -356}}, "undoped_conductivity_over_relaxation_time_1e18_per_ohm_m_s": {"600 K": 0.00068, "900 K": 0.024}, "undoped_conductivity_over_relaxation_time_by_axis_1e18_per_ohm_m_s": {"a": {"600 K": 0.00067, "900 K": 0.024}, "c": {"600 K": 0.00069, "900 K": 0.025}}, "undoped_carriers_of_each_sign_per_cm3": {"600 K": 2800000000000000.0, "900 K": 1.1e+17}, "fermi_level_above_the_conduction_band_bottom_eV": {"300 K": [0.01, 0.14, 0.49, null], "600 K": [-0.05, 0.12, 0.48, null], "900 K": [-0.13, 0.08, 0.47, null]}, "conductivity_mass_in_electron_masses": {"300 K": [0.12, 0.14, 0.22, null], "600 K": [0.13, 0.15, 0.22, null], "900 K": [0.15, 0.16, 0.23, null]}, "seebeck_mass_in_electron_masses": {"300 K": [0.11, 0.12, 0.16, null], "600 K": [0.12, 0.12, 0.16, null], "900 K": [0.12, 0.13, 0.16, null]}, "highest_power_factor_over_relaxation_time_1e10_W_per_m_K2_s": {"300 K": 1.3, "600 K": 3.5, "900 K": 6.4}, "doping_at_that_power_factor_per_cm3": {"300 K": 3e+18, "600 K": 1e+19, "900 K": 2e+19}, "seebeck_coefficient_at_that_power_factor_microvolt_per_K": {"300 K": -138, "600 K": -135, "900 K": -132}, "gap_of_these_bands_eV": 0.9}, "structure": {"cell": {"a": 5.88, "c": 11.528}, "sites": [["Ag", "2a", 0, 0, 0], ["Hg", "4d", 0, 0.5, 0.25], ["In", "2b", 0, 0, 0.5], ["S", "8i", 0.2457, 0.2457, 0.379]], "relaxed_in": "r²SCAN+rVV10", "starting_structure": "a calculated one from the Alexandria database"}, "ground_state": {"method": "r²SCAN+rVV10", "program": "dft", "energy_above_hull_meV_per_atom": 23, "magnetic_order": "none"}, "notes_on_the_results": {"notes": ["The bands are r²SCAN's, corrected by a fit to HSE06's own levels at 52 k-points. Near the edges the fit misses a point that is left out of it by about 5 meV, on average.", "The bands have a gap of 0.90 eV, against a gap of 0.24 eV in r²SCAN with spin–orbit coupling. HSE06 was made self-consistent on a thin k-mesh, which can widen a narrow gap by about 0.05 eV.", "Within 0.3 eV of their bottom, the conduction bands have minima at Γ (one valley).", "The undoped values hang on the gap, and the coefficient above all on the assumption that electrons and holes have the same relaxation time. At 600 K they hold only for a perfect crystal, since a real one's defects can outnumber so few carriers. At 300 K the gap is too wide for the sums to give them.", "A null Seebeck coefficient at one doping is where the Fermi level would lie over 0.5 eV beyond the gap, which wasn't calculated."]}, "run_times": {"this_property": ["r²SCAN single point, 2 runs (8 atoms): 11 s (75 k-points) and 14 s (200 k-points) on 4 vCPUs (AMD EPYC).", "r²SCAN single point with band energies, 3 runs (8 atoms, 147 k-points): from 12 s (bands at 3 k-points) to 31 s (bands at 70 k-points) on 4 vCPUs (AMD EPYC), summing to 57 s.", "r²SCAN+SOC single point with band energies, 5 runs (8 atoms, 5×5×5 k-mesh): from 10 s (bands at 5 k-points) to 26 s (bands at 70 k-points) on 16 vCPUs (AMD EPYC), summing to 86 s.", "r²SCAN+SOC single point with band energies (8 atoms, 5×5×5 k-mesh, bands at 4 k-points): 21 s on 4 vCPUs (AMD EPYC).", "Gaussian-process model of a hybrid's correction to the bands, 3 runs: 1 to 2 s each on 4 vCPUs (AMD EPYC), summing to 4 s.", "HSE06+SOC single point with band energies, 2 runs (8 atoms, 16 k-points, light settings): 2.8 min (bands at 27 k-points) and 2.8 min (bands at 20 k-points) on 16 vCPUs (AMD EPYC).", "BoltzTraP2, band interpolation and Boltzmann transport (8 atoms, 10 bands, 147 irreducible k-points): 8 s on 4 vCPUs (AMD EPYC).", "BoltzTraP2, band interpolation and search for valleys (8 atoms, 10 bands, 147 irreducible k-points): 9 s on 4 vCPUs (AMD EPYC).", "Together these used 2.0 vCPU-hours."]}}